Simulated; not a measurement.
{"formula": "MnPtGeO6", "space_group": "P-31c", "property": "magnetic ground state among collinear orders", "method": {"name": "r²SCAN+U (U = 1.7 eV on Mn)", "program": "dft", "known_error": "On oxides and halides with a U in our tests, it told rightly whether a magnet has a net moment or is an antiferromagnet in 158 of 184, missed measured ordered moments by 0.3 μB on average, and gave an order to 10 of 11 that really have none. Its competing phases and elements may have used any of our builds. Put on one zero, their energies agreed within 0.13 meV per atom in nine of ten, but about one magnetic run in fifty ended in another state."}, "notes": ["The moments are spins alone, and a site's is that within a sphere whose radius is about 0.4 of its atom's shortest bond.", "The values with spin–orbit coupling rest on a further run, with no atom moved and the spins started along c. All the others leave it out.", "In our tests on oxides, the gap in r²SCAN with a U missed measured ones by 0.5 eV on average, and was about as often too wide as too narrow."], "caution": "Some of these results are doubtful; see the notes after them.", "structure": {"cell": {"a": 4.908, "c": 8.363}, "sites": [["Mn", "2b", 0, 0, 0], ["Pt", "2c", "1/3", "2/3", 0.25], ["Ge", "2d", "2/3", "1/3", 0.25], ["O", "12i", 0.0167, 0.3438, 0.6247]], "relaxed_in": "r²SCAN+U (U = 1.7 eV on Mn)", "starting_structure": "a calculated one from the Alexandria database"}, "values": {"magnetic_order": "ferromagnetic", "kind_of_order_is_decided_in_this_method": false, "net_moment_μB_per_formula_unit": 3.0, "magnetisation_T": 0.4, "site_moments_μB": {"Mn": 2.77, "Pt": -0.03}, "with_spin_orbit": {"sizes_of_spin_moments_μB": {"Mn": 2.78}, "net_spin_moment_μB_per_formula_unit": 3.01}, "without_it_on_the_same_k_points": {"sizes_of_spin_moments_μB": {"Mn": 2.77}, "net_spin_moment_μB_per_formula_unit": 3.0}, "list_of_orders": [{"order": "parallel spins", "energy_meV_per_magnetic_atom": 0}, {"order": "spins opposed in half of the Mn–Mn pairs at 4.18 Å and none at 4.91 Å", "energy_meV_per_magnetic_atom": 2.1}, {"order": "spins opposed in all of the Mn–Mn pairs at 4.18 Å and none at 4.91 Å", "energy_meV_per_magnetic_atom": 3.2}, {"order": "spins opposed in half of the Mn–Mn pairs at 4.18 Å and 2/3 at 4.91 Å", "energy_meV_per_magnetic_atom": 5.5}]}, "ground_state": {"method": "r²SCAN+U", "program": "dft", "energy_above_hull_meV_per_atom": 117}, "notes_on_the_results": {"notes": ["By their coarse meshes of k-points, the list's energies can be several meV off.", "The magnetic order is undecided, since the lowest states are too close to rank with confidence. One of them has opposed spins and no net moment, and the values are for another.", "This is the lowest state found from 12 collinear starts. The list's distances and energies, per Mn, are from rougher runs with fewer k-points, on the structure relaxed from parallel spins. With the two compared states relaxed and with the full k-points, the best other state of short period (spins opposed in all of the pairs at 4.18 Å and none at 4.91 Å) lies 2.4 meV per Mn higher. An order that turns over less often, as with two layers up and two down, or unevenly, as with one spin in four, lies closer to parallel spins, at +2.2 meV per Mn with the full k-points, but isn't counted as the best other state. The gap depends on the order: in r²SCAN+U and on the same k-points, another state, with opposed spins and no net moment, has a gap of 0.38 eV. The list leaves out further states, from +6.5 up.", "The electrons with a U may settle in several states, and this is the lowest that a search found in this cell."]}}